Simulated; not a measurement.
{"film": "amorphous In–Zn oxide (In:Zn = 2:1)", "defect": "one added H", "method": "Plane-wave PAW DFT in VASP 6.6.1, with the potentials In_d, Ga_d_GW, Zn, O and H, at 450 eV, in a periodic amorphous cell of about 72 metal atoms, made self-consistent at the one k-point (¼, ¼, ¼). Each run begins with a rough one in PBEsol, which in a charged cell gives a BRMIX warning, as it starts from neutral atoms. Every run is a single point at a structure that r²SCAN relaxed in our DFT code, in a cell that a learned potential had quenched. A defect's structure is a minimum from a search about one site. It needn't be the lowest there, nor its charge the stable one. The cell has one defect for about 100 O, and a uniform background cancels any charge. Its O are matched to the perfect film's by the least movement, which also names any vacant site, and a distance from the defect is from the nearest of that site and its H. r²SCAN and LAK are meta-GGAs, and HSE06 is a screened hybrid. A shift is a core electron's binding energy, as XPS sees it, less its element's mean in the perfect cell. An initial-state shift has no hole, and is that of the depth of r²SCAN's 1s level, for the metals too. A shift with the hole comes from the cost in total energy of taking an electron from one atom's O 1s, In 3d, Ga 2p or Zn 2p shell and out of the cell, while the valence electrons relax, without spin, and the atoms and the other core electrons are held. That cost less the 1s level's depth is set against its mean over eight O, or two atoms of that metal, drawn at random from the perfect cell, and the difference is added to the initial-state shift. A defect's cell is aligned with the perfect one on the levels of the half of the atoms that lie furthest from the defect. The atoms described are any hydroxyl's O, the nearest metal to any H on metal and, where electrons are trapped, the nearby metal or pair of metals whose spheres gain most s electrons in r²SCAN. Beside an H, those must also match the metals that hold the electrons in our DFT code. If that leaves no O or no metal, the most changed one is added, which is that within 4 Å whose 1s level the defect moves most, up or down. In, Ga and Zn count as bonded to O within 2.65, 2.35 and 2.5 Å, and to H within 2.45, 2.2 and 2.25, and H to O within 1.3.", "film's_making": "The film is modelled by 8 cubic, periodic and stoichiometric cells of 168 atoms, with no surface and no hydrogen of their own. A learned potential cooled each from a melt, at 30 K/ps from 1,900 to 700 K, at no pressure. Most compositions were cooled more slowly, but those like this one then tend to crystallise. r²SCAN relaxed the cells to zero pressure, though a cube keeps a shear stress of about 1 GPa, and aged them: it put a vacancy (neutral, and +2) or a proton at each O, or a hydride beside each metal atom, relaxed, undid that and relaxed again, and kept any form that was over 0.04 eV lower with no O–O or metal–metal bond. A wider search can still find lower ones. A sputtered or ALD film isn't made so, and its structure may differ.", "known_errors": "An initial-state shift can have the wrong sign beside a defect: in our first 450 or so defects, r²SCAN's hole added 0.4 to 1.0 eV at a hydroxyl, and took 0.3 to 1.0 eV from a metal with trapped electrons, 0.2 ± 0.1 from a hydride's metal and 0.1 ± 0.2 from an O beside a vacancy. Beside a charged defect that was alone, with no free carriers, the shifts would be roughly 0.2 eV higher for each positive charge and lower for each negative one, which can be 100% of them, and that isn't added. The few drawn atoms leave the zero of the shifts with a hole unsure by about 0.04 eV, or 8% of a shift of 0.5 eV. In five defects' cells, a cutoff of 600 eV or four k-points moved r²SCAN's shifts by at most 0.01 eV, or 2% of their mean size. Between gases, such shifts were within about 5% of those of PySCF with all electrons, though each metal had only two or three gases. No larger cell was tried, and no second code has repeated a film.", "lab_check": "Against hydroxyls' measured O 1s shifts in eight crystalline hydroxides and oxyhydroxides, r²SCAN's were 14% (0.16 eV) off on average, mostly too small, which passes our bar of 25%. LAK's and HSE06's were 12% off. In amorphous InGaZnO₄, ZnGa₂O₄ and ZnAl₂O₄, seven separations of O 1s from a metal's line, less the same in that metal's own oxide, were 92% (0.23 eV) off in r²SCAN, which misses that bar, though the sources themselves scatter by 0.1 to 0.3 eV. The shifts of metal–metal bonds in GaSe and InSe had the right sign and were 33% too small, but are too few for a test. No shift at a vacancy or a hydride was checked.", "series": "XPS shifts: added H atoms in amorphous In–Zn oxide (In:Zn = 2:1)", "cell": {"name": "cell 2, site 93", "atoms_with_no_defect": "In48 Zn24 O96", "side_Å": 13.0, "film's_density_g/cm³": 6.48}, "charge": "−1", "hydrogen_is": "H on metal", "atoms_within_4_Å_of_the_defect_or_described_below,_by_their_numbers_in_this_cell,_xyz_in_Å": "H 168: 0.00 0.00 0.00; In 30: -0.84 1.02 -1.38; In 45: 1.85 0.48 0.16; O 86: -1.72 1.66 0.57; O 159: 1.28 1.01 -1.91; O 131: 1.20 0.29 2.19; O 134: -1.72 -1.09 -1.66; O 74: 0.54 -2.58 0.75; O 145: 2.40 -1.27 -1.02; In 9: -0.54 -2.74 -0.98; In 2: 0.13 2.09 2.23; O 93: 1.73 2.64 0.91; O 130: -0.30 3.19 -0.97; In 41: -3.04 0.36 1.39; O 81: -2.21 -1.17 2.41; Zn 66: 2.19 -2.94 -0.19; In 31: 1.80 -0.69 -3.14; O 156: 0.46 -2.47 -2.90; O 90: 3.89 0.75 0.21", "about_this_form": ["This form is a minimum in r²SCAN, but not in HSE06. Relaxing it in HSE06 in our DFT code led to another structure, with a move of 0.6 Å. All values here, HSE06's included, are at r²SCAN's structure.", "This form came from a search for H on metal, which usually isn't the lowest at this charge: in r²SCAN a hydroxyl beside a metal–metal bond is often lower."], "atoms": [{"line": "O 1s of atom 159", "is": "the most changed O within 4 Å", "neighbours_(and_how_many_O_each_metal_has)": "Zn at 1.97 Å (4 O), In at 2.16 Å (7 O), In at 2.18 Å (5 O), In at 2.21 Å (5 O)", "from_the_defect_Å": 2.51, "in_the_perfect_film": "Zn at 2.10 Å (4 O), In at 2.12 Å (5 O), In at 2.13 Å (5 O), In at 2.23 Å (6 O)", "moved_from_there_Å": 0.29, "initial-state_shift_in_r²SCAN_eV": -0.57, "of_which_the_change_from_the_perfect_film_eV": -0.65, "shift_with_the_hole_eV": {"r²SCAN": -0.56, "LAK": -0.6, "HSE06": -0.61}}, {"line": "In 3d of atom 30", "is": "the nearest metal to an H on metal", "neighbours": "O at 2.12, 2.18, 2.23, 2.28 and 2.30 Å; H at 1.91 Å; nearest metal In at 3.15 Å", "from_the_defect_Å": 1.91, "in_the_perfect_film": "O at 2.09, 2.12, 2.17, 2.19 and 2.29 Å; nearest metal Zn at 3.21 Å", "moved_from_there_Å": 0.23, "initial-state_shift_in_r²SCAN_eV": 0.07, "of_which_the_change_from_the_perfect_film_eV": -0.21, "shift_with_the_hole_eV": {"r²SCAN": -0.13, "LAK": -0.15, "HSE06": -0.15}}], "other_atoms_within_4_Å": {"columns": "the atom (and its neighbours), its distance from the defect in Å, its initial-state shift in r²SCAN, and the change in that from the perfect film, in eV", "rows": ["In 45 (5 O and 1 H, was 5 O) 1.92 -0.52 -0.25", "O 86 (In4) 2.46 0.26 -0.40", "O 131 (In3) 2.52 -0.41 -0.22", "O 134 (In2Zn2) 2.62 0.06 -0.26", "O 74 (InZn2) 2.74 -0.63 -0.06", "O 145 (In3Zn) 2.90 -0.33 -0.18", "In 9 (5 O) 2.97 -0.12 -0.03", "In 2 (6 O) 3.06 0.07 0.02", "O 93 (In4) 3.28 -0.17 -0.06", "O 130 (In4) 3.35 -0.53 -0.05", "In 41 (4 O) 3.36 0.32 -0.07", "O 81 (In3) 3.47 -0.10 0.04", "Zn 66 (4 O) 3.67 -0.18 -0.05", "In 31 (7 O, was 6 O) 3.69 -0.20 -0.17", "O 156 (In3Zn) 3.84 -0.12 -0.14", "O 90 (In3, was In4) 3.97 -0.79 -0.12"]}, "initial-state_shifts_in_r²SCAN_of_the_cell's_96_O": {"mean_change_from_the_perfect_film_of_the_11_within_4_Å_eV": -0.19, "greatest_eV": {"here": 0.72, "at_the_same_sites_in_the_perfect_film": 0.72}, "number_over_+0.8_eV": {"here": 0, "at_the_same_sites_in_the_perfect_film": 0}}, "rough_addition_to_the_shifts_beside_the_defect_if_it_were_alone,_with_no_background_or_free_carriers,_as_a_point_charge_in_the_film's_calculated_static_permittivity_eV": -0.18, "mean_seconds_for_one_hole_on_16_vCPUs,_with_the_last_two_starting_from_r²SCAN's_orbitals": {"the start in PBEsol": 230, "r²SCAN": 439, "LAK": 594, "HSE06": 1971}, "run_times": ["r²SCAN ground state, with core levels and field gradients, in VASP, 2 runs (168 to 169 atoms): 423 to 731 s each on 16 vCPUs (AMD EPYC).", "single points with a core hole in r²SCAN, then LAK, then HSE06, in VASP, 2 runs (169 atoms): 2,951 to 3,521 s each on 16 vCPUs (AMD EPYC, Intel Xeon).", "LAK ground state, with core levels and field gradients, in VASP (169 atoms): 817 s on 16 vCPUs (Intel Xeon).", "HSE06 ground state, with core levels and field gradients, in VASP (169 atoms): 2,640 s on 16 vCPUs (AMD EPYC)."]}